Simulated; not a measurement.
{"formula": "CrNb4C2S4", "space_group": "P2/m", "property": "Bader charges", "method": {"name": "r²SCAN, with Bader's analysis of the density", "program": "our DFT code", "known_error": "In our tests on over 100 crystals, our DFT code's and VASP's mean charges of an element differed by 0.01 e in the median, and by about 0.3 e at most, in perchlorates, where our DFT code's match a calculation with all the electrons."}, "notes": ["Sites are numbered by element in the order of the structure's list, and are given only where an element's atoms differ by 0.05 e or more.", "A Bader charge is not an oxidation state: in a salt it's usually smaller, and in an alloy it also counts how the atoms share the space.", "Our own script averages the atoms' charges, and gives any maximum of the density on a bond between two like atoms of a non-metal or metalloid to those atoms.", "Electrons between the atoms, as in an electride, count as an atom's unless the density has a maximum there.", "The remaining notes are on the crystal's structure and ground state.", "r²SCAN can give a metal moments that are too large, or that the real one lacks, and can choose the wrong order."], "structure": {"cell": {"a": 5.77, "b": 3.336, "c": 8.788, "beta": 102.08}, "sites": [["Cr", "1a", 0, 0, 0], ["Nb", "2m", 0.1188, 0, 0.371], ["Nb", "2n", 0.3688, 0.5, 0.6311], ["C", "1f", 0, 0.5, 0.5], ["C", "1g", 0.5, 0, 0.5], ["S", "2m", 0.2717, 0, 0.826], ["S", "2n", 0.2305, 0.5, 0.171]], "relaxed_in": "r²SCAN", "starting_structure": "a calculated one from the Materials Project"}, "values": {"mean_charges_e": {"Cr": 1.3, "Nb": 1.68, "C": -1.89, "S": -1.06}, "charges_of_unlike_sites_e": {"S1": -1.02, "S2": -1.1}, "mean_basin_volumes_Å3": {"Cr": 9.9, "Nb": 11.8, "C": 11.9, "S": 21.1}}, "ground_state": {"method": "r²SCAN", "program": "our DFT code", "energy_above_hull_meV_per_atom": 15, "magnetic_order": "antiferromagnetic"}, "run_times": {"this_property": ["Our DFT code, r²SCAN single point with Bader charges (22 atoms, 280 k-points, spin-polarised): 53 s on 16 vCPUs (AMD EPYC)."]}}